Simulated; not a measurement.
{"formula": "TaMoO4", "space_group": "I4_1md", "property": "a calculation that gave no result", "of": {"calculation": "magnetocrystalline anisotropy", "settings": {"functional": "r2SCAN", "self-consistent": false}}, "method": {"name": "magnetocrystalline anisotropy, for the crystal as relaxed in r²SCAN+U (U = 2.7 eV on Mo)", "program": "dft"}, "notes": ["The remaining notes are on the crystal's structure and ground state.", "The gap in r²SCAN+U may be too narrow, but a U on Mo or W can also open a gap in a crystal that is really a metal.", "r²SCAN+U can choose the wrong magnetic order, or give one to a crystal that really has none.", "A U can give moments to a compound with one d electron that really has none, as it does the metal SrVO₃, and VO₂, whose ions really pair."], "caution": "The crystal's structure or ground state is in some doubt; see the notes after the results.", "structure": {"cell": {"a": 6.888, "c": 5.902}, "sites": [["Ta", "4a", 0, 0, 0], ["Mo", "4a", 0, 0, 0.4732], ["O", "8b", 0, 0.2853, 0.47], ["O", "8b", 0, 0.2933, 0.9969]], "relaxed_in": "r²SCAN+U (U = 2.7 eV on Mo)", "starting_structure": "a guess, made by putting other elements into another crystal's structure, and relaxing or resizing it with learned potentials"}, "ground_state": {"method": "r²SCAN+U", "program": "dft", "energy_above_hull_meV_per_atom": 205, "magnetic_order": "ferromagnetic"}, "notes_on_the_results": {"notes": ["The anisotropy is not settled, since r²SCAN loses the gap that the crystal has in its ground state; and since the spins' response to spin–orbit coupling could not be solved in second variation. The finest k-mesh has 256 points, with a smearing of 0.1 eV.", "The remaining notes are on the crystal's structure and ground state.", "The crystal lies 205 meV per atom above another structure of this formula, one from our own calculations in space group P-42_1m.", "The gap depends on the magnetic order: on the k-points of the final runs in r²SCAN+U, an order with opposed spins at +5.3 meV per Mo has a gap about 0.4 eV wider than the given order's."]}, "run_times": {"this_calculation": ["r²SCAN single point with force-theorem magnetic anisotropy, stopped by an error (12 atoms, 5×5×5 k-mesh, spin-polarised): 18 s on 16 vCPUs (AMD EPYC).", "r²SCAN single point, 2 runs (12 atoms, spin-polarised): 36 s (5×5×5 k-mesh) and 83 s (256 k-points) on 4 vCPUs (AMD EPYC).", "pymatgen, Ewald sums of magnetic dipoles: 2 s on 4 vCPUs (AMD EPYC).", "Together these used 13 vCPU-minutes."]}}